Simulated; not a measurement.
{"formula": "V3Fe3C", "space_group": "Fd-3m", "property": "electric field gradients and quadrupole couplings", "method": {"name": "r²SCAN", "program": "dft", "known_error": "In our tests on 74 crystals, none a known magnet or with a U, 83 quadrupole couplings lay typically 10% from the measured ones, but small ones can be far off, and in four salts with nearly degenerate d orbitals Fe's Mössbauer splittings were mostly 1.6 to 3 times too large."}, "notes": ["The gradients are for atoms at rest. Vzz is the tensor's principal value of largest size. A coupling is the size of eQVzz/h, for the isotope's tabulated quadrupole moment Q (Stone, IAEA, INDC(NDS)-0833, 2021). A site's number counts its element's sites in the structure's order.", "The gradients are those of the magnetic state, whose order, uneven filling of the orbitals or slight distortion can give a site a gradient or an asymmetry that the structure's symmetry forbids. Where it makes a site's atoms differ, the largest is given. An NQR line leaves out the hyperfine field of that order, which would split it.", "The remaining notes are on the crystal's structure and ground state.", "r²SCAN puts the magnetic metals Cr, Fe and Co too low in energy beside many of their compounds, so one that has been made can seem unstable, most of all where that element is among its competing phases.", "r²SCAN can give a metal moments that are too large, or that the real one lacks, and can choose the wrong order."], "caution": "Some of these results are doubtful; see the notes after them.", "structure": {"origin_choice": 2, "cell": {"a": 10.857}, "sites": [["V", "48f", 0.4357, 0.125, 0.125], ["Fe", "16c", 0, 0, 0], ["Fe", "32e", 0.2098, 0.2098, 0.2098], ["C", "16d", 0.5, 0.5, 0.5]], "relaxed_in": "r²SCAN", "starting_structure": "a calculated one from the Materials Project"}, "values": {"sites": {"V": {"Vzz_1e21_V_per_m2": -4.38, "asymmetry": 0.56, "Vzz_axis": "along ⟨110⟩", "isotope": "51V", "quadrupole_coupling_size_MHz": 5.51, "highest_NQR_line_MHz": 1.14}, "Fe1": {"Vzz_1e21_V_per_m2": -4.33, "asymmetry": 0.0}, "Fe2": {"Vzz_1e21_V_per_m2": -0.69, "asymmetry": 0.0}, "C": {"Vzz_1e21_V_per_m2": -0.02}}}, "ground_state": {"method": "r²SCAN", "program": "dft", "energy_above_hull_meV_per_atom": 98, "magnetic_order": "ferrimagnetic"}, "notes_on_the_results": {"notes": ["By Löwdin's projections, V's d orbitals hold 3.91 electrons, and dxy + dx²−y² − (dxz + dyz)/2 − dz² is +0.03, with z along the axis of Vzz. These counts move charge from anions to cations, so they compare only between sites with like neighbours, and to about 0.03 electron. A positive imbalance makes Vzz more positive, but uneven p orbitals, which aren't counted, often outweigh it.", "At Fe1, Fe2 and C, a coarser mesh of k-points may change the gradient by up to a quarter, or by 0.04 × 10²¹ V/m² where it is small.", "At C the asymmetry comes out as 0.00. Only Vzz is given as a value, and it shows only that the gradient is near zero, since in a metal so small a one may be mostly the k-mesh's noise."]}, "run_times": {"this_property": ["r²SCAN single point with electric field gradients, 2 runs (28 atoms, spin-polarised): 34 s (6×6×6 k-mesh) and 44 s (7×7×7 k-mesh) on 16 vCPUs (AMD EPYC).", "r²SCAN single point (28 atoms, 7×7×7 k-mesh, spin-polarised): 51 s on 16 vCPUs (AMD EPYC).", "Together these used 34 vCPU-minutes."]}}